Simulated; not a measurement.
{"material": "amorphous SiO₂/largely crystalline HfO₂ with an oxide layer of 50% Po and 50% Ta", "family": "dipole layers between amorphous silica and largely crystalline hafnia", "design": {"dopant": "Po", "codopant": "Ta", "share": 50}, "added_cations_1e14_per_cm2": {"Po": 3.63, "Ta": 3.63}, "method": "Learned potentials made this structure. NEP89 quenched the two films, and PET-MAD relaxed them, and then, with every mass set to 25 u, melted the middle of the stack at 5000 K, held it at 3200 K for 4.5 ps, cooled it to 1400 K in 9 ps and then to 100 K, and relaxed it. r²SCAN at 500 eV (PAW, Γ point, dipole correction) then relaxed it for up to 12 steps, towards 0.12 eV/Å. Atoms tagged 0 stayed where the potentials put them, and those tagged 2 moved as one body. The undoped stacks' and crystalline oxides' values were calculated beforehand in the DFT code, with the same PAW files. A threshold shift is the vacuum step of a blank, which is the same stack with a layer of HfO₂, less this stack's.", "check_against_measurements": "This method missed its check: for six elements, differences between mean shifts were 0.32 V off, where 0.25 was allowed and predicting no change gives 0.44. That supports a large change's direction, and not its size. The other quantities are unchecked. No measured shift was compared for Po.", "limits": "There is no silicon channel, gate metal or fixed charge, and the layer was put at the interface by hand. The potentials have no explicit long-range electrostatics. PET-MAD's energies favour large dipoles more than r²SCAN's do, so it probably exaggerates differences between layers. The slab's free faces can set its gap. The melt's height is fixed by an assumed volume for each oxide, which the added thickness mostly repeats.", "note": "This is one small glass. Its step scatters from glass to glass by 0.6 to 1.2 V, depending on the layer, so only the mean of many is a prediction. A state's shares are as the DFT code divides it among the atoms, and another division would give other shares.", "zero_of_the_shifts": "The blank only adds HfO₂ to HfO₂, which should shift nothing, yet its vacuum step lies 0.26 ± 0.05 V from that of the stack with no layer, for an unknown cause. So the zero of these shifts is unsure by about that much, and those from the blank were mostly more negative than the measured ones.", "threshold_shift_of_all_cells_V": {"mean": -0.796, "standard_error": 0.076, "cells": 125, "mean_from_the_stack_with_no_layer": -0.512}, "r2SCAN": {"vacuum_step_hafnia_less_silica_eV": -0.682, "slab_gap_eV": 2.853, "highest_filled_state_shares": {"O": 0.96, "Si": 0.0, "Hf": 0.04, "Po": 0.0, "Ta": 0.0}, "lowest_empty_state_shares": {"O": 0.46, "Si": 0.01, "Hf": 0.08, "Po": 0.43, "Ta": 0.02}, "threshold_shift_V": -0.687, "largest_force_left_eV_per_angstrom": 0.278, "dopants": {"Po": {"effective_coordination_number": 3.88, "oxygen_bond_angstrom": 2.099, "share_of_its_oxygens_on_Si": 0.25, "share_of_its_oxygens_on_Hf": 0.5}, "Ta": {"effective_coordination_number": 4.58, "oxygen_bond_angstrom": 1.902, "share_of_its_oxygens_on_Si": 0.22, "share_of_its_oxygens_on_Hf": 0.56}}, "Si_O_Si_bridges": 42, "oxygens_on_one_Si": 12, "O_O_bonds": 0}, "structure_from_the_learned_potentials": {"cell_angstrom": [10.5, 10.5, 30.0], "elements": "O O Si O O O O Si Si O O Si O O O Si O O Si Si Si O O Si O O O Si O O Si Si O O O O O Si Si O O O Si Si O O Si O O Si O O O O O O O O O Si O Si Si O O O O Si Si O O Si Hf O O O Hf Hf O O O Hf O Hf O Hf Hf O O Hf Hf O O O O Hf O O O O Hf Hf O Hf Hf O O O O O O O O O Hf Hf Hf Hf O O O O O Hf O O Hf O O O O Hf O O O Hf Hf O O O Hf O O O O O O O O Po O O Ta O O Po Po O Ta O O Ta O O O Po Ta O O O", "tags": "10001011101011000110110111110011001110110101000100010101111001010000100011221212111121222222212221121212211211221112122212211111111212221122122111111111111111111111111111", "positions_angstrom": [[1.577, 3.637, 10.346], [0.514, 7.755, 8.206], [7.578, 5.099, 6.245], [5.448, 2.96, 7.599], [8.942, 0.081, 15.441], [6.96, 9.418, 6.028], [3.648, 3.213, 18.0], [6.587, 6.695, 11.554], [2.941, 0.359, 9.791], [1.35, 4.02, 5.66], [4.06, 10.004, 13.746], [0.034, 3.964, 6.645], [1.697, 1.023, 10.58], [6.136, 0.26, 12.275], [3.249, 5.728, 5.891], [6.077, 6.374, 8.498], [7.47, 6.648, 5.671], [9.884, 6.319, 9.925], [1.158, 2.381, 11.253], [3.808, 7.034, 6.655], [8.59, 2.751, 11.455], [8.562, 4.256, 10.874], [5.039, 7.69, 5.826], [8.397, 8.566, 17.596], [10.455, 5.417, 12.362], [8.242, 2.756, 13.054], [10.082, 2.154, 11.352], [2.748, 4.775, 10.384], [6.71, 7.757, 7.932], [0.316, 5.029, 7.836], [7.915, 0.588, 9.51], [4.524, 0.331, 12.426], [4.504, 6.445, 8.029], [2.979, 3.756, 7.732], [9.722, 9.467, 17.702], [3.884, 10.306, 11.012], [8.172, 6.635, 11.815], [4.164, 3.02, 8.556], [9.308, 5.636, 11.256], [1.329, 9.034, 13.156], [4.05, 3.232, 5.408], [2.033, 6.01, 9.548], [5.555, 2.891, 5.993], [2.996, 2.638, 13.738], [9.461, 0.794, 8.839], [3.743, 1.508, 8.964], [9.966, 0.881, 7.309], [7.941, 9.852, 10.592], [0.534, 10.145, 6.997], [2.902, 4.169, 6.14], [2.411, 9.718, 8.736], [6.166, 6.227, 10.08], [6.595, 4.036, 5.48], [4.092, 1.854, 12.813], [0.008, 2.388, 7.033], [6.205, 6.818, 18.078], [6.188, 8.238, 11.791], [3.033, 5.349, 11.88], [6.415, 10.02, 15.006], [0.559, 6.25, 8.847], [9.084, 4.483, 6.079], [7.15, 9.532, 11.991], [1.488, 8.949, 7.65], [4.134, 4.032, 9.861], [8.576, 0.774, 6.499], [6.12, 1.372, 5.818], [6.996, 5.216, 7.78], [7.029, 0.372, 6.754], [7.902, 9.475, 14.893], [2.605, 8.134, 6.764], [6.599, 0.377, 8.378], [6.583, 7.89, 6.307], [5.592, 2.466, 17.897], [2.756, 8.884, 21.013], [6.457, 5.505, 24.584], [1.538, 0.257, 22.778], [1.916, 7.202, 20.178], [2.649, 9.004, 23.06], [5.604, 5.924, 15.598], [9.315, 3.755, 22.58], [5.428, 3.764, 19.742], [1.517, 9.624, 17.794], [7.514, 2.031, 20.922], [0.134, 3.857, 20.656], [4.015, 2.007, 24.548], [3.63, 0.068, 20.26], [0.063, 0.253, 24.165], [4.068, 0.257, 22.584], [9.264, 2.006, 24.539], [2.652, 2.006, 23.069], [7.899, 5.504, 23.056], [9.262, 5.509, 24.535], [6.458, 9.0, 24.584], [3.092, 1.97, 20.955], [1.206, 2.005, 24.592], [5.314, 0.251, 24.169], [4.066, 3.754, 22.585], [0.236, 8.552, 20.447], [1.592, 0.215, 19.537], [6.784, 3.752, 22.777], [3.53, 3.74, 20.236], [5.312, 7.251, 24.162], [5.432, 9.282, 20.1], [5.313, 3.752, 24.17], [7.901, 2.003, 23.062], [7.944, 5.551, 20.907], [3.473, 9.629, 18.421], [1.535, 3.754, 22.779], [7.362, 1.56, 18.065], [0.201, 5.975, 20.456], [9.313, 7.253, 22.573], [6.785, 0.253, 22.775], [0.356, 2.013, 21.228], [0.644, 8.536, 15.874], [9.188, 1.021, 17.284], [0.06, 3.754, 24.168], [7.096, 0.22, 19.831], [2.649, 5.506, 23.062], [1.205, 5.507, 24.586], [9.317, 0.258, 22.577], [5.23, 1.148, 19.378], [4.063, 7.252, 22.578], [6.458, 2.001, 24.588], [7.446, 3.841, 19.987], [0.735, 0.92, 17.12], [1.945, 5.23, 16.833], [10.454, 0.158, 20.737], [7.148, 9.425, 18.159], [9.594, 5.797, 16.469], [1.61, 3.676, 19.271], [2.421, 2.019, 15.109], [0.06, 7.254, 24.16], [8.112, 9.099, 20.896], [1.532, 7.255, 22.768], [4.015, 9.002, 24.535], [7.899, 9.003, 23.054], [7.362, 5.771, 16.79], [3.737, 4.018, 14.199], [6.783, 7.254, 22.767], [1.207, 9.001, 24.584], [9.132, 7.3, 20.436], [9.264, 9.005, 24.53], [4.013, 5.507, 24.54], [6.982, 4.149, 17.828], [8.658, 7.186, 18.409], [1.048, 6.237, 14.555], [3.469, 7.042, 13.922], [9.459, 2.709, 16.147], [7.642, 4.724, 14.984], [1.008, 10.247, 14.696], [1.675, 2.689, 12.77], [4.858, 8.597, 16.613], [4.615, 10.128, 15.608], [9.164, 0.646, 19.387], [3.715, 7.054, 19.163], [9.342, 3.89, 14.487], [1.662, 6.88, 12.734], [5.85, 5.742, 12.629], [4.66, 5.646, 14.067], [7.642, 1.903, 10.439], [8.143, 9.237, 13.283], [5.018, 8.186, 18.537], [8.052, 8.178, 15.982], [2.634, 9.95, 15.988], [2.688, 5.414, 20.97], [1.78, 3.179, 17.195], [0.734, 6.631, 16.407], [1.3, 7.54, 18.14], [9.288, 3.623, 19.313], [4.938, 1.28, 16.412]]}, "structure_after_r2SCAN": {"cell_angstrom": [10.5, 10.5, 30.0], "elements": "O O Si O O O O Si Si O O Si O O O Si O O Si Si Si O O Si O O O Si O O Si Si O O O O O Si Si O O O Si Si O O Si O O Si O O O O O O O O O Si O Si Si O O O O Si Si O O Si Hf O O O Hf Hf O O O Hf O Hf O Hf Hf O O Hf Hf O O O O Hf O O O O Hf Hf O Hf Hf O O O O O O O O O Hf Hf Hf Hf O O O O O Hf O O Hf O O O O Hf O O O Hf Hf O O O Hf O O O O O O O O Po O O Ta O O Po Po O Ta O O Ta O O O Po Ta O O O", "tags": "10001011101011000110110111110011001110110101000100010101111001010000100011221212111121222222212221121212211211221112122212211111111212221122122111111111111111111111111111", "positions_angstrom": [[1.605, 3.639, 10.212], [0.514, 7.755, 8.206], [7.578, 5.099, 6.245], [5.448, 2.96, 7.599], [8.408, 0.173, 15.534], [6.96, 9.418, 6.028], [3.254, 2.964, 17.812], [6.535, 6.712, 11.565], [2.909, 0.366, 9.752], [1.35, 4.02, 5.66], [3.776, 9.792, 13.509], [0.034, 3.964, 6.645], [1.648, 1.028, 10.509], [5.985, 0.27, 12.225], [3.249, 5.728, 5.891], [6.077, 6.374, 8.498], [7.47, 6.648, 5.671], [9.816, 6.276, 9.864], [1.063, 2.411, 11.088], [3.808, 7.034, 6.655], [8.488, 2.74, 11.359], [8.383, 4.306, 10.981], [5.039, 7.69, 5.826], [8.018, 8.33, 17.377], [10.413, 5.448, 12.274], [8.203, 2.45, 12.925], [9.988, 2.259, 11.036], [2.77, 4.766, 10.365], [6.71, 7.757, 7.932], [0.316, 5.029, 7.836], [7.897, 0.603, 9.479], [4.372, 0.224, 12.328], [4.504, 6.445, 8.029], [2.979, 3.756, 7.732], [9.315, 9.269, 17.578], [3.827, 10.194, 10.893], [8.13, 6.697, 11.815], [4.164, 3.02, 8.556], [9.225, 5.662, 11.228], [1.024, 8.907, 12.984], [4.05, 3.232, 5.408], [2.018, 6.04, 9.597], [5.555, 2.891, 5.993], [2.729, 2.438, 13.591], [9.461, 0.794, 8.839], [3.743, 1.508, 8.964], [9.966, 0.881, 7.309], [7.897, 9.907, 10.596], [0.534, 10.145, 6.997], [2.902, 4.169, 6.14], [2.411, 9.718, 8.736], [6.155, 6.242, 10.077], [6.595, 4.036, 5.48], [3.858, 1.73, 12.656], [0.008, 2.388, 7.033], [5.756, 6.378, 17.972], [6.129, 8.256, 11.781], [3.048, 5.266, 11.884], [6.013, 9.787, 14.815], [0.559, 6.25, 8.847], [9.084, 4.483, 6.079], [7.053, 9.585, 11.96], [1.488, 8.949, 7.65], [4.164, 4.047, 9.842], [8.576, 0.774, 6.499], [6.12, 1.372, 5.818], [6.996, 5.216, 7.78], [7.029, 0.372, 6.754], [7.571, 9.488, 14.842], [2.605, 8.134, 6.764], [6.599, 0.377, 8.378], [6.583, 7.89, 6.307], [5.076, 2.007, 17.722], [2.223, 8.344, 20.752], [5.905, 4.937, 24.325], [0.986, -0.311, 22.519], [1.382, 6.68, 19.92], [2.097, 8.436, 22.8], [5.306, 5.641, 15.396], [8.763, 3.187, 22.32], [4.991, 3.196, 19.619], [1.054, 9.276, 17.549], [6.964, 1.484, 20.72], [-0.334, 3.284, 20.384], [3.463, 1.439, 24.289], [3.118, -0.451, 20.049], [-0.489, -0.315, 23.906], [3.516, -0.311, 22.325], [8.712, 1.438, 24.28], [2.1, 1.438, 22.809], [7.347, 4.936, 22.797], [8.71, 4.941, 24.276], [5.907, 8.432, 24.325], [2.596, 1.443, 20.698], [0.654, 1.437, 24.333], [4.762, -0.317, 23.91], [3.514, 3.186, 22.325], [-0.301, 7.993, 20.279], [1.09, -0.29, 19.342], [6.233, 3.184, 22.518], [3.068, 3.215, 20.014], [4.76, 6.684, 23.903], [4.889, 8.755, 19.896], [4.761, 3.185, 23.91], [7.349, 1.436, 22.802], [7.5, 4.964, 20.602], [2.988, 9.166, 18.17], [0.984, 3.187, 22.519], [6.896, 1.227, 17.98], [-0.328, 5.416, 20.072], [8.761, 6.685, 22.314], [6.233, -0.315, 22.515], [-0.112, 1.476, 21.046], [0.102, 8.337, 15.648], [8.831, 0.932, 17.408], [-0.492, 3.186, 23.908], [6.565, -0.312, 19.678], [2.097, 4.938, 22.803], [0.653, 4.939, 24.327], [8.765, -0.31, 22.318], [4.702, 0.624, 19.135], [3.511, 6.684, 22.319], [5.906, 1.433, 24.329], [6.991, 3.246, 19.729], [0.412, 0.669, 16.964], [1.105, 4.858, 16.78], [9.998, -0.398, 20.578], [6.696, 9.039, 17.975], [9.011, 5.588, 15.962], [1.106, 3.011, 18.993], [2.061, 1.569, 14.773], [-0.492, 6.686, 23.9], [7.523, 8.492, 20.648], [0.98, 6.687, 22.508], [3.464, 8.434, 24.275], [7.347, 8.435, 22.795], [6.902, 5.363, 16.66], [3.419, 3.793, 14.19], [6.231, 6.686, 22.508], [0.655, 8.433, 24.325], [8.598, 6.762, 20.174], [8.712, 8.437, 24.27], [3.462, 4.939, 24.28], [6.519, 3.748, 17.685], [8.273, 6.862, 18.065], [0.96, 6.089, 14.492], [3.354, 6.935, 13.887], [9.422, 2.629, 16.189], [7.135, 4.012, 15.001], [0.601, 10.078, 14.545], [1.457, 2.728, 12.62], [4.46, 8.166, 16.39], [4.21, 9.712, 15.4], [8.627, 0.149, 19.354], [3.158, 6.552, 18.853], [8.968, 3.668, 14.5], [1.548, 6.845, 12.713], [5.782, 5.722, 12.592], [4.392, 5.418, 13.838], [7.541, 1.957, 10.298], [8.036, 9.38, 13.264], [4.49, 7.701, 18.322], [7.751, 8.11, 15.751], [2.203, 9.582, 15.712], [2.122, 4.854, 20.688], [1.376, 2.79, 16.931], [0.2, 6.386, 16.2], [0.79, 7.23, 17.897], [8.861, 2.84, 18.998], [4.404, 0.847, 16.255]]}, "run_times": ["melt and quench of 2 cells with the learned potential PET-MAD, 64 runs (170 atoms): 2,126 to 9,686 s each on 4 vCPUs (AMD EPYC, Intel Xeon).", "r²SCAN relaxation, 126 runs (170 atoms): 477 to 2,727 s each on 16 vCPUs (AMD EPYC, Intel Xeon).", "HSE06 single point, 4 runs (170 atoms): 732 to 1,342 s each on 16 vCPUs (AMD EPYC, Intel Xeon)."]}